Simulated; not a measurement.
{"formula": "KNa3TcO5", "space_group": "C2/m", "property": "electric field gradients and quadrupole couplings", "method": {"name": "r²SCAN", "program": "dft", "known_error": "In our tests on 74 crystals, none a known magnet or with a U, 83 quadrupole couplings lay typically 10% from the measured ones, but small ones can be far off, and in four salts with nearly degenerate d orbitals Fe's Mössbauer splittings were mostly 1.6 to 3 times too large."}, "notes": ["The gradients are for atoms at rest. Vzz is the tensor's principal value of largest size. A coupling is the size of eQVzz/h, for the isotope's tabulated quadrupole moment Q (Stone, IAEA, INDC(NDS)-0833, 2021). A site's number counts its element's sites in the structure's order.", "The gradients are those of the magnetic state, whose order, uneven filling of the orbitals or slight distortion can give a site a gradient or an asymmetry that the structure's symmetry forbids. Where it makes a site's atoms differ, the largest is given. An NQR line leaves out the hyperfine field of that order, which would split it.", "The remaining notes are on the crystal's structure and ground state.", "r²SCAN can choose the wrong magnetic order, or give one to a crystal that really has none."], "caution": "Some of these results are doubtful; see the notes after them.", "structure": {"cell": {"a": 8.924, "b": 7.449, "c": 8.945, "beta": 103.99}, "sites": [["K", "4g", 0, 0.2491, 0], ["Na", "4i", 0.3129, 0, 0.2343], ["Na", "8j", 0.0967, 0.2432, 0.3864], ["Tc", "4i", 0.1936, 0, 0.7656], ["O", "4i", 0.023, 0, 0.2391], ["O", "4i", 0.2474, 0, 0.969], ["O", "4i", 0.4048, 0, 0.7498], ["O", "8j", 0.1649, 0.2135, 0.6572]], "relaxed_in": "r²SCAN", "starting_structure": "a guess, made by putting other elements into another crystal's structure, and relaxing or resizing it with learned potentials"}, "values": {"sites": {"K": {"Vzz_1e21_V_per_m2": 1.77, "asymmetry": 0.13, "isotope": "39K", "quadrupole_coupling_size_MHz": 2.59, "highest_NQR_line_MHz": 1.3}, "Na1": {"Vzz_1e21_V_per_m2": -0.62, "asymmetry": 0.87, "Vzz_axis": "along b", "isotope": "23Na", "quadrupole_coupling_size_MHz": 1.56, "highest_NQR_line_MHz": 0.874}, "Na2": {"Vzz_1e21_V_per_m2": -1.02, "asymmetry": 0.39, "Vzz_axis": "at 56° to its shortest bond (to O)", "isotope": "23Na", "quadrupole_coupling_size_MHz": 2.58, "highest_NQR_line_MHz": 1.32}, "Tc": {"Vzz_1e21_V_per_m2": 22.4, "asymmetry": 0.89, "isotope": "99Tc", "quadrupole_coupling_size_MHz": 70.0, "highest_NQR_line_MHz": 10.9}, "O1": {"Vzz_1e21_V_per_m2": -5.31, "asymmetry": 0.47, "isotope": "17O", "quadrupole_coupling_size_MHz": 3.29, "highest_NQR_line_MHz": 0.949}, "O2": {"Vzz_1e21_V_per_m2": 4.63, "asymmetry": 0.69, "isotope": "17O", "quadrupole_coupling_size_MHz": 2.87, "highest_NQR_line_MHz": 0.799}, "O3": {"Vzz_1e21_V_per_m2": -5.32, "asymmetry": 0.39, "isotope": "17O", "quadrupole_coupling_size_MHz": 3.29, "highest_NQR_line_MHz": 0.96}, "O4": {"Vzz_1e21_V_per_m2": -9.17, "asymmetry": 0.81, "isotope": "17O", "quadrupole_coupling_size_MHz": 5.68, "highest_NQR_line_MHz": 1.55}}}, "ground_state": {"method": "r²SCAN", "program": "dft", "energy_above_hull_meV_per_atom": 0, "magnetic_order": "antiferromagnetic"}, "notes_on_the_results": {"notes": ["Where the asymmetry is near 1, Vzz's sign and axis say little.", "The remaining notes are on the crystal's structure and ground state.", "Without a U, the gap in r²SCAN of a compound with moments on an open d shell can be several times too narrow."]}, "run_times": {"this_property": ["r²SCAN single point with electric field gradients (40 atoms, 180 k-points, spin-polarised): 1.8 min on 16 vCPUs (Intel Xeon)."]}}